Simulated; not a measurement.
{"formula": "Hf2ZrNiPd3As4", "space_group": "Pm", "property": "electric field gradients and quadrupole couplings", "method": {"name": "r²SCAN", "program": "our DFT code", "known_error": "In our tests on 74 crystals, 83 quadrupole couplings of various elements lay typically 10% from the measured ones, and within 25% four times in five, though small ones can be far off."}, "notes": ["The gradients are for atoms at rest. Vzz is the tensor's principal value of largest size. A coupling is the size of eQVzz/h, for the isotope's tabulated quadrupole moment Q (Stone, IAEA, INDC(NDS)-0833, 2021). A site's number counts its element's sites in the structure's order.", "Spin–orbit coupling is left out, which can move the gradients at and beside Hf. In our tests it moved some heavy elements' by next to nothing, and Bi's in Bi₂Se₃ by over half.", "The gradient at Ni is less sure than the known error says. In our repeats of gradients over 0.3 × 10²¹ V/m² that passed our other checks, our DFT code's and VASP's sizes differed by over a quarter at 17 of 48 sites of Ni and 12 of 44 of Ir, against 4% of all others."], "caution": "Some of these results are doubtful; see the notes after them.", "structure": {"cell": {"a": 6.564, "b": 3.862, "c": 7.637, "beta": 91.63}, "sites": [["Hf", "1a", 0, 0, 0], ["Hf", "1b", 0.0712, 0.5, 0.3733], ["Zr", "1a", 0.505, 0, 0.8732], ["Ni", "1b", 0.6987, 0.5, 0.1267], ["Pd", "1a", 0.3941, 0, 0.2531], ["Pd", "1a", 0.9018, 0, 0.6164], ["Pd", "1b", 0.1738, 0.5, 0.7461], ["As", "1a", 0.313, 0, 0.5639], ["As", "1a", 0.7837, 0, 0.2978], ["As", "1b", 0.2962, 0.5, 0.063], ["As", "1b", 0.7783, 0.5, 0.8164]], "relaxed_in": "r²SCAN", "starting_structure": "a calculated one from the Open Quantum Materials Database"}, "values": {"sites": {"Hf1": {"Vzz_1e21_V_per_m2": -6.27, "asymmetry": 0.2, "isotope": "177Hf", "quadrupole_coupling_size_MHz": 511, "highest_NQR_line_MHz": 109}, "Hf2": {"Vzz_1e21_V_per_m2": -12.2, "asymmetry": 0.95, "isotope": "177Hf", "quadrupole_coupling_size_MHz": 994, "highest_NQR_line_MHz": 192}, "Zr": {"Vzz_1e21_V_per_m2": -1.9, "asymmetry": 0.4, "isotope": "91Zr", "quadrupole_coupling_size_MHz": 8.09, "highest_NQR_line_MHz": 2.36}, "Ni": {"Vzz_1e21_V_per_m2": 1.34, "asymmetry": 0.12, "isotope": "61Ni", "quadrupole_coupling_size_MHz": 5.26, "highest_NQR_line_MHz": 2.64}, "Pd1": {"Vzz_1e21_V_per_m2": null}, "Pd2": {"Vzz_1e21_V_per_m2": null}, "Pd3": {"Vzz_1e21_V_per_m2": null}, "As1": {"Vzz_1e21_V_per_m2": -14.2, "asymmetry": 0.93, "Vzz_axis": "towards a neighbouring Zr", "isotope": "75As", "quadrupole_coupling_size_MHz": 107, "highest_NQR_line_MHz": 60.7}, "As2": {"Vzz_1e21_V_per_m2": 2.7, "asymmetry": 0.6, "Vzz_axis": "at 65° to its shortest bond (to Ni)", "isotope": "75As", "quadrupole_coupling_size_MHz": 20.3, "highest_NQR_line_MHz": 10.7}, "As3": {"Vzz_1e21_V_per_m2": 6.97, "asymmetry": 0.25, "Vzz_axis": "at 51° to its shortest bond (to Pd)", "isotope": "75As", "quadrupole_coupling_size_MHz": 52.4, "highest_NQR_line_MHz": 26.5}, "As4": {"Vzz_1e21_V_per_m2": 12.1, "asymmetry": 0.2, "Vzz_axis": "towards a neighbouring Ni", "isotope": "75As", "quadrupole_coupling_size_MHz": 90.7, "highest_NQR_line_MHz": 45.7}}}, "ground_state": {"method": "r²SCAN", "program": "our DFT code", "energy_above_hull_meV_per_atom": 19, "magnetic_order": "none"}, "notes_on_the_results": {"notes": ["In 10²¹ V/m², Vzz comes out as −4.7 (asymmetry 0.32) at Pd1, −4.33 (asymmetry 0.14) at Pd2 and +3.89 (asymmetry 0.04) at Pd3. That isn't given as a value, since it's what is left of large parts that cancel, on which our codes have disagreed.", "By Löwdin's projections, As1's p orbital along the axis of Vzz holds 1.34 electrons, and the two across it 1.20 each on average; As3's p orbital along the axis of Vzz holds 1.27 electrons, and the two across it 1.30 each on average; As4's p orbital along the axis of Vzz holds 1.21 electrons, and the two across it 1.31 each on average. These counts move charge from anions to cations, so they compare only between sites with like neighbours, and to about 0.03 electron. In our tests an imbalance of under 0.2 electron followed the gradient poorly.", "At Hf1, Hf2, Zr and Ni, a coarser mesh of k-points may change the gradient by up to a quarter, or by 0.04 × 10²¹ V/m² where it is small.", "Where the asymmetry is near 1, Vzz's sign and axis say little."]}, "run_times": {"this_property": ["Our DFT code, r²SCAN single point with electric field gradients, 2 runs (11 atoms): 48 s (448 k-points) and 95 s (924 k-points) on 16 vCPUs (Intel Xeon).", "Our DFT code, r²SCAN single point (11 atoms, 448 k-points): 55 s on 16 vCPUs (Intel Xeon).", "Together these used 53 vCPU-minutes."]}}